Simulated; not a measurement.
{"formula": "HfH2Te", "space_group": "R3m", "property": "effective masses", "method": {"name": "r²SCAN without spin–orbit coupling or phonons, as the bare bands' conductivity masses, averaged over each edge's carriers at 300 K", "program": "The DFT code and BoltzTraP2 26.3.1", "known_error": "In our tests against HSE06 with spin–orbit coupling, r²SCAN's mean masses were 8% off for the electrons of 12 semiconductors and 13% off for the holes of nine, which were mostly too light."}, "notes": ["A carrier's mass is the harmonic mean over directions.", "The distance to the next band is the least at one k-point, among the states within 0.1 eV of the edge.", "Spin–orbit coupling on its heavy atoms can change the masses markedly.", "Coordinates of k are in the reciprocal axes of the conventional cell.", "The remaining notes are on the crystal's structure and ground state.", "With spin–orbit coupling a gap in r²SCAN is usually too narrow, so it needn't be nearer the real one than the gap without."], "caution": "The crystal's structure or ground state is in some doubt; see the notes after the results.", "structure": {"cell": {"a": 3.581, "c": 14.941}, "sites": [["Hf", "3a", 0, 0, 0], ["H", "3a", 0, 0, 0.3179], ["H", "3a", 0, 0, 0.6195], ["Te", "3a", 0, 0, 0.8]], "relaxed_in": "r²SCAN", "starting_structure": "a calculated one from the Alexandria database"}, "values": {"electron_mass_mₑ": 0.32, "electron_masses_by_direction_mₑ": {"in the ab plane": 0.31, "along c": 0.33}, "electron_density_of_states_mass_mₑ": 1.2, "effective_density_of_conduction_states_at_300_K_per_cm3": 3.1e+19, "conduction_bottom_at": "near k = (0.13, 0.12, 1.5)", "distance_to_the_next_conduction_band_eV": 1.04, "hole_mass_mₑ": 0.28, "hole_masses_by_direction_mₑ": {"in the ab plane": 0.22, "along c": 0.74}, "hole_density_of_states_mass_mₑ": 1.3, "effective_density_of_valence_states_at_300_K_per_cm3": 3.8e+19, "valence_top_at": "near k = (0.07, 0, 1.38)", "distance_to_the_next_valence_band_eV": 0.8}, "ground_state": {"method": "r²SCAN", "program": "dft", "energy_above_hull_meV_per_atom": 0, "magnetic_order": "none"}, "notes_on_the_results": {"notes": ["The remaining notes are on the crystal's structure and ground state.", "Without spin–orbit coupling, a narrow gap in r²SCAN of a compound of Sb, Te, Hg or Tl can be too wide as well as too narrow."]}, "run_times": {"this_property": ["r²SCAN single point with band energies, 6 runs (4 atoms, 500 k-points): from 7 s (bands at 272 k-points) to 16 s (bands at 320 k-points) on 4 vCPUs (Intel Xeon), summing to 63 s.", "BoltzTraP2, band interpolation and Boltzmann transport (4 atoms, 3 bands, 616 irreducible k-points): 19 s on 4 vCPUs (AMD EPYC).", "Together these used 5.5 vCPU-minutes."]}}